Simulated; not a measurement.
{"formula": "WMoSe4", "space_group": "P-6m2", "property": "dielectric response", "method": {"name": "r²SCAN perturbation theory for the field, and r²SCAN+rVV10 finite displacements for the vibrations, at 0 K", "program": "dft"}, "notes": ["In our tests on crystals that have gaps under 1.5 eV and no Pb or Bi, the electronic permittivity was up to 40% off.", "The indices and the reflectance, at normal incidence, hold well below the gap and above the vibrations, and the polarisability is by Clausius and Mossotti's relation. A single permittivity is a mean over directions, and the single index and the reflectance follow from the mean electronic permittivity. The principal indices are listed lowest first, and the birefringence is their spread.", "Tensors have x along a and y in the plane of a and b, and a Born tensor is that of the atom at its site's listed position, with a row for each direction of the field. An element's sites are numbered in the structure's order.", "The listed frequencies are harmonic, at Γ and transverse, with each degenerate set given once. Stability away from Γ wasn't calculated.", "The static permittivity is for a cell that keeps its shape, so it leaves out any part from a piezoelectric strain.", "The values leave out spin–orbit coupling."], "caution": "Some of these results are doubtful; see the notes after them.", "values": {"static_permittivity": 12.5, "electronic_permittivity": 12.3, "ionic_permittivity": 0.22, "refractive_index": 3.51, "principal_refractive_indices": [2.557, 3.895, 3.895], "birefringence": 1.338, "reflectance_below_the_gap": 0.309, "electronic_polarisability_Å3_per_formula_unit": 23.4, "static_permittivity_tensor": [[15.5, 0, 0], [0, 15.5, 0], [0, 0, 6.59]], "electronic_permittivity_tensor": [[15.2, 0, 0], [0, 15.2, 0], [0, 0, 6.54]], "born_charges_e": [{"site": "W", "mean": -0.93, "tensor": [[-1.08, 0, 0], [0, -1.08, 0], [0, 0, -0.63]]}, {"site": "Mo", "mean": -1.32, "tensor": [[-1.62, 0, 0], [0, -1.62, 0], [0, 0, -0.73]]}, {"site": "Se1", "mean": 0.67, "tensor": [[0.81, 0, 0], [0, 0.81, 0], [0, 0, 0.38]]}, {"site": "Se2", "mean": 0.46, "tensor": [[0.54, 0, 0], [0, 0.54, 0], [0, 0, 0.3]]}], "infrared_active_frequencies_cm-1": [23, 40, 248, 287, 308, 354], "permittivity_that_each_adds": [0.0, 0.0, 0.06, 0.14, 0.01, 0.01], "other_optical_frequencies_cm-1": [169, 175, 245, 253], "highest_polar_longitudinal_frequency_cm-1": 355}, "structure": {"cell": {"a": 3.302, "c": 13.122}, "sites": [["W", "1a", 0, 0, 0], ["Mo", "1d", "1/3", "2/3", 0.5], ["Se", "2g", 0, 0, 0.3736], ["Se", "2h", "1/3", "2/3", 0.1269]], "relaxed_in": "r²SCAN+rVV10", "starting_structure": "a calculated one from the Alexandria database"}, "ground_state": {"method": "r²SCAN+rVV10", "program": "dft", "energy_above_hull_meV_per_atom": 1, "magnetic_order": "none"}, "notes_on_the_results": {"notes": ["The least direct gap is only 1.36 eV in r²SCAN, whose gaps are usually too narrow, so the electronic permittivity and the figures that follow from it may be too large. In our tests r²SCAN's ε∞ was 7% above measurement in GaAs, but 29% in Cu₂O, whose band edge has d states.", "Of the 0.22 that the ions add to the mean permittivity, 0.14 comes from the vibration at 287 cm⁻¹ (kinetic energy 62% Mo and 38% Se) and 0.06 from that at 248 cm⁻¹ (54% Se and 46% W). The polar vibrations' mean frequency, weighted by what each adds and taken over inverse squares, is 277 cm⁻¹. That leaves out those under 248 cm⁻¹, which together add under 0.01.", "The lowest optical vibration's kinetic energy is 55% Se, 23% W and 22% Mo, and the highest one's 62% Mo and 38% Se.", "The remaining notes are on the crystal's structure and ground state.", "At its size, the gap in r²SCAN+rVV10 is typically 20 to 40% too narrow, by our tests, and can be under half the real one."], "on_the_method": {"known_error": "In our tests against measurements, in r²SCAN, electronic permittivities over 5, in transition metals' compounds, were typically 16% too high (12 crystals), and static ones under 20 in those compounds were 13% off (10, mostly measured at room temperature)."}}, "run_times": {"this_property": ["r²SCAN+rVV10 finite-difference Γ-point phonons with their ground state (6 atoms, 300 k-points): 36 s on 16 vCPUs (AMD EPYC).", "r²SCAN DFPT permittivity and Born charges with their ground state (6 atoms, 300 k-points, 300-point k-mesh for the density and further k-points of its own for the field's response): 19 s on 16 vCPUs (AMD EPYC).", "Together these used 15 vCPU-minutes."]}}